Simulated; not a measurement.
{"formula": "Sc2AgSi2", "space_group": "P4/mbm", "property": "Bader charges", "method": {"name": "r²SCAN, with Bader's analysis of the density", "program": "our DFT code", "known_error": "In our tests on over 100 crystals, our DFT code's and VASP's mean charges of an element differed by 0.01 e in the median, and by about 0.3 e at most, in perchlorates, where our DFT code's match a calculation with all the electrons."}, "notes": ["A Bader charge is not an oxidation state: in a salt it's usually smaller, and in an alloy it also counts how the atoms share the space.", "Our own script averages the atoms' charges, and gives any maximum of the density on a bond between two like atoms of a non-metal or metalloid to those atoms.", "Electrons between the atoms, as in an electride, count as an atom's unless the density has a maximum there."], "values": {"mean_charges_e": {"Sc": 1.52, "Ag": -0.79, "Si": -1.13}, "mean_basin_volumes_Å3": {"Sc": 11.5, "Ag": 23.0, "Si": 21.5}}, "structure": {"cell": {"a": 6.66, "c": 4.013}, "sites": [["Sc", "4g", 0.1736, 0.6736, 0], ["Ag", "2b", 0, 0, 0.5], ["Si", "4h", 0.3757, 0.8757, 0.5]], "relaxed_in": "r²SCAN", "starting_structure": "a calculated one from the Alexandria database"}, "ground_state": {"method": "r²SCAN", "program": "our DFT code", "energy_above_hull_meV_per_atom": 34, "magnetic_order": "none"}, "run_times": {"this_property": ["Our DFT code, r²SCAN single point with Bader charges (10 atoms, 504 k-points): 24 s on 4 vCPUs (AMD EPYC)."]}}